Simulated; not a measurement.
{"fragment": "Al(CH3)2", "formula": "AlC2H6", "covered_by": "N(CH3)2*, 5 in the cell, or 4.3 a nm²", "face": "Al₃Sc(111)", "about": "Part of a network of reactions for the thermal atomic layer deposition of Al3Sc on itself. The slab was cut from the crystal at rev-vdW-DF2's lattice (a = 4.094 Å), and is 7.3 Å thick, with its lowest 50% of atoms held and Al and Sc outermost. In rev-vdW-DF2 it had the lowest surface energy of 9 endings of 5 low-index faces that aren't polar, each in its smallest cell, at chemical potentials midway between those of the film's equilibria with its two neighbouring solids. In rev-vdW-DF2's tests of this slab with Cl, CO and an adatom, a finer k-mesh than the energies' moved an energy of adsorption by up to 0.03 eV (2.3%), a wider cell (where the site was the same) by 0.04 eV (2.8%), and more held layers by 0.11 eV (7.6%), where the percentages are of those energies' mean size.", "method": "Plane-wave PAW DFT in our DFT code. rev-vdW-DF2 made the structures and vibrations, from starts that learned potentials proposed, and r²SCAN+rVV10, optB88-vdW and RPBE are single points on those structures. optB88-vdW is close kin to rev-vdW-DF2, so their agreement shows little. RPBE has no dispersion, so it binds large fragments too weakly, to the slab and to each other. A star marks what is adsorbed. Energies are electronic, with no zero-point energy unless they say so. PET-MAD ran with D3 dispersion. The slab is Al48Sc16, with its lowest 32 atoms held, in a cell of 1.16 nm² by 25 Å, with a dipole correction. Its k-mesh is 2×2 shifted for structures and 3×3 shifted for energies, which are extrapolated from a Gaussian smearing of 0.2 eV. Each energy had a search for lower electronic states. rev-vdW-DF2's also tested for a magnet, and the other methods have spin only where it found one. In a bond or a structure the slab's atoms are marked (s) and the layer's (l), and z is from the slab's highest atom under the layer alone. Atoms count as bonded within 1.22 times the sum of their covalent radii plus 0.1 Å, and hollows of different stacking aren't told apart. Wavenumbers are with the slab held still, so by the reduced mass the stretch of a bond to one of its atoms is too low, by up to about half where that atom is much the lighter. The layer is held still too, so the stretch of a heavy atom's bond to one of its light atoms can be several times too low. The layer's copies are spectators, and whatever the equation names is added to them. Every structure has that same count, which stay whole on the slab but are arranged anew, and its energy is taken against the layer alone, as its own search arranged it, which needn't be the lowest way. What is added can squeeze the spectators into the rest of a small cell, which can cost more than on a wide face at this coverage. Only a metal atom that is added, bare or in a complex, may bond to spectators, and not if one of its ligands is their like. Any other bond to one counts as another species, and so as another step. Whether such a layer would form, or last at a process's temperature, isn't tested here.", "the_layer_alone_in_rev-vdW-DF2": {"copies_by_their_bonds": {"N to 1 Al and 1 Sc": 4, "N to 1 Sc": 1}}, "known_errors": ["Against 9 binding energies of H, O and small molecules on Ru, Rh and Ir, derived from measurements, the mean absolute error was 0.33 eV (29% of the mean size) in rev-vdW-DF2, 0.49 (43%) in r²SCAN+rVV10, 0.33 (29%) in optB88-vdW and 0.29 (25%) in RPBE. In rev-vdW-DF2, all of them were too strong. RPBE's error is mostly that of NH₃ and two alkanes, which it binds too weakly or not at all. In rev-vdW-DF2, 7 differences between them of over 0.2 eV (0.61 on average) were 25% off, and 100% had the right sign. So rev-vdW-DF2 missed our pass mark (0.2 eV and 25%, with differences under 50% off and 85% right in sign). Trends between faces are barely tested. No measured case had a halogen, a precursor or a large ligand, or was on Mo or a compound.", "In all 26 whole reactions that were checked against tabulated enthalpies (of metal halides, carbonyls and RuO₄), all four methods put the way from the gaseous precursor to the film too far uphill, by a mean 1.6 to 1.9 eV a molecule (47% to 57% of the mean size). Their spread doesn't show this error, and how it's shared among the steps is unknown.", "That check is of clean faces. Among spectators only two values were checked, water's binding among O on Ru and CO's barrier to burning among O on Rh (with 0.44 of a layer, against the measured 0.5), and the mean absolute error was 0.18 eV (20% of the mean size) in rev-vdW-DF2, 0.33 (37%) in r²SCAN+rVV10, 0.18 (21%) in optB88-vdW and 0.27 (30%) in RPBE. These are too few for a pass.", "A lower arrangement may exist. A fragment that is no step's reactant has seldom had such a start.", "Of 161 random states and tops on covered faces, a search twice as long from another seed found one lower by over 0.1 eV for 29 (18%), by 1.12 eV at most, and only a higher one for 25. It found one for 1 of the 2 that had none.", "In 14 random cases with no spin in the narrower cells, VASP's r²SCAN+rVV10 gave the saddles' heights over their two ends within 0.008 eV of this program's on average (1.0% of their mean size), and 0.04 eV at worst."], "search": "The learned potential PET-MAD relaxed 64 starts, and then 32 changes to the lowest. Some were set aside, as a spectator broke up (3 starts); it broke up (1 start). Another learned potential relaxed the lowest again. DFT relaxed 6 of the proposed structures. The given state is from one that was taken from the path of a step.", "reaction": "Al(solid) + 2 CH4(g) → Al(CH3)2* + H2(g)", "its_energy_eV": {"covered": {"rev-vdW-DF2": 0.39, "r²SCAN+rVV10": 0.4, "optB88-vdW": 0.18, "RPBE": 1.64, "range": "1.46 eV, 224% of their mean size (0.22 eV without RPBE)", "signs": "agree"}, "clean": {"rev-vdW-DF2": 0.29, "r²SCAN+rVV10": 0.33, "optB88-vdW": 0.14, "RPBE": 0.91}}, "rise_from_the_clean_face_eV": {"rev-vdW-DF2": 0.1, "r²SCAN+rVV10": 0.07, "optB88-vdW": 0.04, "RPBE": 0.73, "range": "0.69 eV, 294% of their mean size (0.06 eV without RPBE)", "signs": "agree"}, "in_rev-vdW-DF2": {"bonded": "Al to 2 Al and 1 Sc; C to 1 Sc; H to 1 Sc; Al to a spectator's N", "bonded_on_the_clean_face": "Al to 2 Al and 1 Sc; C to 1 Sc", "bonds_to_the_slab_Å": {"Al1–Al(s)": [2.8, 2.96], "Al1–Sc(s)": [3.01], "C6–Sc(s)": [2.69], "H7–Sc(s)": [2.25]}, "own_bonds_Å": {"Al1–C2": 2.0, "C2–H3": 1.1, "C2–H4": 1.11, "C2–H5": 1.1, "Al1–C6": 2.01, "C6–H7": 1.11, "C6–H8": 1.1, "C6–H9": 1.1}, "bader_charge_e": 0.32, "bader_charges_e": {"Al1": 1.86, "C2": -0.66, "H3": -0.02, "H4": -0.03, "H5": -0.01, "C6": -0.74, "H7": -0.06, "H8": -0.01, "H9": -0.01}, "work_function_eV": {"the_layer_alone": 3.33, "with_it": 3.41}, "wavenumbers_cm-1": "111 144 164 179 199 208 230 287 313 552 566 588 645 653 718 1175 1221 1333 1403 1412 1415 2800 2909 2935 2979 2993 3044", "to_the_nearest_spectators_Å": ["Al1–N(l) 1.97", "H8–H(l) 1.97", "H9–H(l) 2.38"], "structure_Å": "Al1 0.00 0.00 2.23; C2 0.74 0.20 4.08; H3 1.38 -0.66 4.34; H4 -0.14 0.13 4.75; H5 1.28 1.11 4.36; C6 -0.56 -1.93 2.32; H7 -0.91 -2.65 1.55; H8 0.27 -2.43 2.84; H9 -1.40 -1.89 3.04; Sc(s) -0.35 -1.54 -0.33; Al(s) 1.07 0.94 -0.18; Al(s) -1.86 1.06 0.18; N(l) -1.62 1.11 2.22; H(l) 1.80 -3.67 2.97; H(l) -3.60 -2.51 2.38"}, "run_times": ["a search for a fragment's layers with the learned potential PET-MAD (172 atoms): 4,775 s on 16 vCPUs (AMD EPYC).", "anneals by molecular dynamics, and relaxations with a learned potential, and not DFT (109 atoms): 135 s on one shared H100.", "relaxations with a learned potential, and not DFT, 2 runs (109 to 118 atoms): 1 to 2 s each on one shared H100.", "rev-vdW-DF2 relaxation of a slab in our DFT code, 11 runs (109 to 118 atoms): 84 to 359 s each on 16 vCPUs (AMD EPYC, Intel Xeon).", "rev-vdW-DF2 single point on a slab in our DFT code, with a search for lower electronic states, 3 runs (109 to 118 atoms): 21 to 1,110 s each on 16 vCPUs (AMD EPYC, Intel Xeon).", "a search for a fragment's poses with the learned potential PET-MAD (73 atoms): 582 s on 16 vCPUs (AMD EPYC).", "a search for a fragment's poses among spectators with the learned potential PET-MAD (118 atoms): 659 s on 16 vCPUs (AMD EPYC).", "r²SCAN+rVV10 single point on a slab in our DFT code, with a search for lower electronic states, 2 runs (109 to 118 atoms): 104 to 140 s each on 16 vCPUs (AMD EPYC).", "optB88-vdW single point on a slab in our DFT code, with a search for lower electronic states, 2 runs (109 to 118 atoms): 34 to 45 s each on 16 vCPUs (AMD EPYC).", "RPBE single point on a slab in our DFT code, with a search for lower electronic states, 2 runs (109 to 118 atoms): 23 to 31 s each on 16 vCPUs (AMD EPYC).", "rev-vdW-DF2 force constants of an adsorbate by finite differences in our DFT code, 2 runs (118 atoms): 345 to 439 s each on 16 vCPUs (AMD EPYC)."]}